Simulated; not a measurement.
{"formula": "TiCrPt6", "space_group": "P4/mmm", "property": "electric field gradients and quadrupole couplings", "method": {"name": "r²SCAN", "program": "dft", "known_error": "These runs use the DFT code's usual PAW data, as the ground state did."}, "notes": ["The gradients are for atoms at rest. Vzz is the tensor's principal value of largest size. A coupling is the size of eQVzz/h, for the isotope's tabulated quadrupole moment Q (Stone, IAEA, INDC(NDS)-0833, 2021). A site's number counts its element's sites in the structure's order.", "Spin–orbit coupling is left out, which can move the gradients at and beside Pt. In our tests it moved some heavy elements' by next to nothing, and Bi's in Bi₂Se₃ by over half.", "The gradients are those of the magnetic state, whose order, uneven filling of the orbitals or slight distortion can give a site a gradient or an asymmetry that the structure's symmetry forbids. Where it makes a site's atoms differ, the largest is given. An NQR line leaves out the hyperfine field of that order, which would split it.", "The remaining notes are on the crystal's structure and ground state.", "r²SCAN can give a metal moments that are too large, or that the real one lacks, and can choose the wrong order."], "caution": "Some of these results are doubtful; see the notes after them.", "structure": {"cell": {"a": 3.91, "c": 7.829}, "sites": [["Ti", "1a", 0, 0, 0], ["Cr", "1b", 0, 0, 0.5], ["Pt", "1c", 0.5, 0.5, 0], ["Pt", "1d", 0.5, 0.5, 0.5], ["Pt", "4i", 0, 0.5, 0.2461]], "relaxed_in": "r²SCAN", "starting_structure": "a calculated one from the Alexandria database"}, "values": {"sites": {"Ti": {"Vzz_1e21_V_per_m2": -0.69, "asymmetry": 0.0, "isotope": "49Ti", "quadrupole_coupling_size_MHz": 4.12, "highest_NQR_line_MHz": 0.884}, "Cr": {"Vzz_1e21_V_per_m2": -1.92, "asymmetry": 0.0, "isotope": "53Cr", "quadrupole_coupling_size_MHz": 6.95, "highest_NQR_line_MHz": 3.48}, "Pt1": {"Vzz_1e21_V_per_m2": -7.57, "asymmetry": 0.0, "Vzz_axis": "along c"}, "Pt2": {"Vzz_1e21_V_per_m2": -2.57, "asymmetry": 0.0, "Vzz_axis": "along c"}, "Pt3": {"Vzz_1e21_V_per_m2": -3.98, "asymmetry": 0.36, "Vzz_axis": "at right angles to c"}}}, "ground_state": {"method": "r²SCAN", "program": "dft", "energy_above_hull_meV_per_atom": 0, "magnetic_order": "ferromagnetic", "kind_of_order_is_decided_in_this_method": false}, "notes_on_the_results": {"notes": ["By Löwdin's projections in the DFT code, Pt1's d orbitals hold 8.93 electrons, and dxy + dx²−y² − (dxz + dyz)/2 − dz² is +0.03, with z along the axis of Vzz; Pt2's d orbitals hold 8.98 electrons, and dxy + dx²−y² − (dxz + dyz)/2 − dz² is +0.05, with z along the axis of Vzz; Pt3's d orbitals hold 8.96 electrons, and dxy + dx²−y² − (dxz + dyz)/2 − dz² is +0.05, with z along the axis of Vzz. These counts move charge from anions to cations, so they compare only between sites with like neighbours, and to about 0.03 electron. A positive imbalance makes Vzz more positive, but uneven p orbitals, which aren't counted, often outweigh it.", "The gradient at Pt1, Pt2 and Pt3 is what is left of large parts that cancel.", "At Ti and Cr, a coarser mesh of k-points may change the gradient by up to a quarter, or by 0.04 × 10²¹ V/m² where it is small.", "We haven't compared a gradient at Pt1, Pt2 and Pt3 with measurement, so the known error doesn't cover it.", "The remaining notes are on the crystal's structure and ground state.", "The magnetic order is undecided, since the lowest states are too close to rank with confidence."]}, "run_times": {"this_property": ["r²SCAN single point with electric field gradients (8 atoms, 3,150 k-points, spin-polarised): 44 s on 16 vCPUs (Intel Xeon).", "r²SCAN single point with electric field gradients on a coarser k-mesh as a check (8 atoms, 1,536 k-points, spin-polarised): 2.0 min on 4 vCPUs (Intel Xeon).", "r²SCAN single point (8 atoms, 784 k-points, spin-polarised): 77 s on 4 vCPUs (AMD EPYC).", "Together these used 25 vCPU-minutes."]}}